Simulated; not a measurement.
{"formula": "SrLaVO4", "space_group": "I4mm", "property": "effective masses", "method": {"name": "r²SCAN+U without spin–orbit coupling or phonons, as the bare bands' conductivity masses, averaged over each edge's carriers at 300 K", "program": "The DFT code and BoltzTraP2 26.3.1"}, "notes": ["A carrier's mass is the harmonic mean over directions.", "The distance to the next band is the least at one k-point, among the states within 0.1 eV of the edge.", "The masses are averaged over magnetic domains.", "The moments are held in their order, which a real crystal may have lost at 300 K. Another order, even of nearly the same energy, can halve or double a heavy mass.", "Values are capped at 50 mₑ. A heavier mass is only rough, and the interpolation's noise can make it far too light.", "These masses can depend strongly on the U, and with the same U two codes differed by a quarter in one of our tests. Real carriers in such a crystal may hop as small polarons, which are left out.", "The remaining notes are on the crystal's structure and ground state.", "In our tests on oxides, the gap in r²SCAN with a U missed measured ones by 0.5 eV on average, and was about as often too wide as too narrow.", "r²SCAN+U can choose the wrong magnetic order, or give one to a crystal that really has none."], "caution": "Some of these results are doubtful; see the notes after them.", "structure": {"cell": {"a": 3.867, "c": 12.682}, "sites": [["Sr", "2a", 0, 0, 0], ["La", "2a", 0, 0, 0.2878], ["V", "2a", 0, 0, 0.6411], ["O", "2a", 0, 0, 0.47], ["O", "2a", 0, 0, 0.8088], ["O", "4b", 0, 0.5, 0.147]], "relaxed_in": "r²SCAN+U (U = 1 eV on V)", "starting_structure": "a calculated one from the Materials Project"}, "values": {"electron_mass_mₑ": 0.84, "electron_masses_by_direction_mₑ": {"in the ab plane": 0.56, "along c": "over 50"}, "electron_density_of_states_mass_mₑ": 2.2, "effective_density_of_conduction_states_at_300_K_per_cm3": 8.5e+19, "distance_to_the_next_conduction_band_of_its_spin_eV": 0.88, "hole_mass_mₑ": 9.4, "hole_masses_by_direction_mₑ": {"in the ab plane": 25, "along c": 4.2}, "hole_density_of_states_mass_mₑ": 12, "effective_density_of_valence_states_at_300_K_per_cm3": 1.1e+21, "distance_to_the_next_valence_band_of_its_spin_eV": 0.0}, "ground_state": {"method": "r²SCAN+U", "program": "dft", "energy_above_hull_meV_per_atom": 0, "magnetic_order": "antiferromagnetic"}, "notes_on_the_results": {"notes": ["Electrons: 0.56 mₑ in the ab plane and 1900 along c, with a harmonic mean of 0.84. Their density-of-states mass, with all bands and valleys, is 2.25 mₑ. At the edge's own wavevector, the next band of its spin lies 1.35 eV higher. Among the states within 0.1 eV of the edge, that vertical distance falls to about 0.88 eV.", "The gap of these bands, 0.73 eV, is well under HSE06's, 1.98, but HSE06 can overstate the gaps of such compounds, so either may be the nearer.", "The magnetic cell is twice as large as the crystal's primitive cell. That folds the bands, so the next band can be the same one, brought from another wavevector."], "on_the_method": {"known_error": "We have no test on magnets or on bands as narrow as its holes', whose masses depend strongly on the functional and the U, and whose real carriers often hop as small polarons."}}, "run_times": {"this_property": ["r²SCAN+U single point with band energies, 5 runs (14 atoms, 200 k-points, spin-polarised): from 22 s (bands at 58 k-points) to 71 s (bands at 320 k-points) on 16 vCPUs (AMD EPYC), summing to 3.9 min.", "BoltzTraP2, band interpolation and Boltzmann transport (14 atoms, 6 bands, 476 irreducible k-points): 4 s on 4 vCPUs (AMD EPYC).", "Together these used 63 vCPU-minutes."]}}